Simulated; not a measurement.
{"formula": "BaSiP2", "space_group": "C2/c", "property": "Bader charges", "method": {"name": "r²SCAN+rVV10, with Bader's analysis of the density", "program": "our DFT code", "known_error": "In our tests on over 100 crystals, our DFT code's and VASP's mean charges of an element differed by 0.01 e in the median, and by about 0.3 e at most, in perchlorates, where our DFT code's match a calculation with all the electrons."}, "notes": ["A Bader charge is not an oxidation state: in a salt it's usually smaller, and in an alloy it also counts how the atoms share the space.", "Our own script averages the atoms' charges, and gives any maximum of the density on a bond between two like atoms of a non-metal or metalloid to those atoms."], "caution": "The crystal's structure or ground state is in some doubt; see the notes after the results.", "structure": {"cell": {"a": 10.402, "b": 10.402, "c": 14.737, "beta": 100.17}, "sites": [["Ba", "8f", 0.0362, 0.1872, 0.3944], ["Ba", "8f", 0.2148, 0.4379, 0.1097], ["Si", "8f", 0.1029, 0.1887, 0.6666], ["Si", "8f", 0.1446, 0.4362, 0.8334], ["P", "4e", 0, 0.4313, 0.25], ["P", "4e", 0, 0.9436, 0.25], ["P", "8f", 0.0442, 0.3128, 0.9275], ["P", "8f", 0.2065, 0.0623, 0.5754], ["P", "8f", 0.2438, 0.1878, 0.2498]], "relaxed_in": "r²SCAN+rVV10", "starting_structure": "a calculated one from the Alexandria database"}, "values": {"mean_charges_e": {"Ba": 1.38, "Si": 2.06, "P": -1.72}, "mean_basin_volumes_Å3": {"Ba": 26.7, "Si": 8.8, "P": 31.3}}, "ground_state": {"method": "r²SCAN+rVV10", "program": "our DFT code", "energy_above_hull_meV_per_atom": 0, "magnetic_order": "none"}, "notes_on_the_results": {"notes": ["The remaining notes are on the crystal's structure and ground state.", "An estimate puts this formula's other structure higher. It rests on a stored DFT result in our DFT code's r²SCAN, shifted by a fit to the scale of our DFT code's r²SCAN+rVV10. Only the shift depends on a structure that a learned potential relaxed.", "At its size, the gap in r²SCAN+rVV10 is typically 20 to 40% too narrow, by our tests, and can be under half the real one."]}, "run_times": {"this_property": ["Our DFT code, r²SCAN+rVV10 single point with Bader charges (32 atoms, 48 k-points): 31 s on 16 vCPUs (AMD EPYC)."]}}